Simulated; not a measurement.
{"formula": "LiCa2PuS4", "space_group": "P2/m", "property": "magnetic ground state among collinear orders", "method": {"name": "r²SCAN", "program": "dft", "known_error": "On compounds of Ce, Yb and the actinides in our tests, it told rightly whether a magnet has a net moment or is an antiferromagnet in 29 of 41, and gave moments to 30 of 43 that have no magnetic order."}, "notes": ["The moments are spins alone, and a site's is that within a sphere whose radius is about 0.4 of its atom's shortest bond.", "A label such as S1 counts that element's sites, in the structure's order.", "The values with spin–orbit coupling rest on a further run, with no atom moved and the spins started along c. All the others leave it out. A small change in an actinide's spin doesn't show that the coupling matters little.", "A partly filled 5f shell has several states in r²SCAN, and a calculation can end in one that is up to 0.1 eV per atom above the lowest, with another gap and another ranking of the magnetic orders.", "The moments on plutonium are the spins alone, without the orbital moment, which opposes the spin and is usually as large or larger. The real moments on plutonium, and their order, may be quite different, or they may vanish. With five 5f electrons plutonium's real moment is about 1 μB at most, and with six it is zero, so a larger spin here doesn't mean a larger real moment.", "r²SCAN puts the filled 5f levels of plutonium too high and the empty ones too low, so the real gap may be much wider than r²SCAN's.", "The ground state's two gaps alone don't show whether spin–orbit coupling has inverted the bands.", "With spin–orbit coupling a gap in r²SCAN is usually too narrow, unless the bands are inverted, so it needn't be nearer the real one than the gap without."], "caution": "Some of these results are doubtful; see the notes after them.", "values": {"magnetic_order": "ferromagnetic", "kind_of_order_is_decided_in_this_method": false, "net_moment_μB_per_formula_unit": 5.0, "magnetisation_T": 0.32, "site_moments_μB": {"Pu": 4.71, "S1": -0.03}, "with_spin_orbit": {"sizes_of_spin_moments_μB": {"Pu": 4.52}, "net_spin_moment_μB_per_formula_unit": 4.84}, "without_it_on_the_same_k_points": {"sizes_of_spin_moments_μB": {"Pu": 4.71}, "net_spin_moment_μB_per_formula_unit": 5.0}, "list_of_orders": [{"order": "spins opposed in none of the Pu–Pu pairs at 4.04 Å, all at 6.82 Å and none at 6.89 Å", "energy_meV_per_magnetic_atom": -0.8}, {"order": "spins opposed in none of the Pu–Pu pairs at 4.04 Å, none at 6.82 Å and all at 6.89 Å", "energy_meV_per_magnetic_atom": -0.2}, {"order": "parallel spins", "energy_meV_per_magnetic_atom": 0}, {"order": "spins opposed in none of the Pu–Pu pairs at 4.04 Å, all at 6.82 Å and all at 6.89 Å", "energy_meV_per_magnetic_atom": 1.0}, {"order": "spins opposed in all of the Pu–Pu pairs at 4.04 Å, all at 6.82 Å and all at 6.89 Å", "energy_meV_per_magnetic_atom": 3.4}]}, "structure": {"cell": {"a": 6.824, "b": 4.041, "c": 6.891, "beta": 108.73}, "sites": [["Li", "1a", 0, 0, 0], ["Ca", "1f", 0, 0.5, 0.5], ["Ca", "1g", 0.5, 0, 0.5], ["Pu", "1e", 0.5, 0.5, 0], ["S", "2m", 0.2495, 0, 0.7566], ["S", "2n", 0.2527, 0.5, 0.2485]], "relaxed_in": "r²SCAN", "starting_structure": "a calculated one from the Alexandria database"}, "ground_state": {"method": "r²SCAN", "program": "dft", "energy_above_hull_meV_per_atom": 35}, "notes_on_the_results": {"notes": ["By their coarse meshes of k-points, the list's energies can be several meV off.", "The magnetic order is undecided, since the lowest states are too close to rank with confidence. One of them has opposed spins and no net moment, and the values are for another.", "This is the lowest state found from nine collinear starts. The list's distances and energies, per Pu, are from rougher runs with fewer k-points, on the structure relaxed from parallel spins. With the full k-points, and relaxed only where that promised a gain, the best other state lies within 0.1 meV per Pu of it. The gap depends on the order: in r²SCAN and on the same k-points, another state, with opposed spins and no net moment, has a gap that is 0.12 eV wider. The list leaves out further states, from +3.5 up."]}}